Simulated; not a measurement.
{"formula": "Co0.5Rh1.5MnAl", "space_group": "Fm-3m", "property": "random alloy", "of": {"alloy": "(Co1-xRhx)2MnAl", "x": 0.75}, "method": {"name": "r²SCAN on a special quasirandom cell of 64 atoms, at 0 K and without the entropy of mixing", "program": "The DFT code, and icet 4.0 for the arrangement", "known_error": "We have no test on such alloys, and in our tests on eight alloys of two metals, the mixing energy missed the measured or fitted one by 17 meV per atom on average, and by 48 in Cu–Au."}, "notes": ["In our tests on small cells of metals, the k-points left errors of up to 4 meV per atom in the mixing energy. That couldn't be checked here, and the error may be larger.", "In our tests on metals, r²SCAN made strong magnets' moments 14% too large on average, and gave moments to many that have no magnetic order, which can also shift a mixing energy.", "Spin–orbit coupling is left out, though it is strong on Rh, and can change or remove the moments, and with them the order and any gap.", "The distances are means over each shared site's 8 nearest atoms.", "r²SCAN puts the magnetic metals Cr, Fe and Co too low in energy beside many of their compounds, so one that has been made can seem unstable, most of all where that element is among its competing phases. In our tests, the formation energies of CoSb, Co₂P, Zr₂Co, HfCo₂, FeGe, FeSi and Cr₃Si lay about 0.1 to 0.2 eV per atom above measured ones, but those of Pt's alloys with Cr or Fe (CrPt₃, FePt, FePt₃ and Fe₃Pt) lay about as far below."], "values": {"mixing_energy_meV_per_atom": 11.2, "interaction_parameter_eV_per_shared_site": 0.119, "formation_energy_eV_per_atom": -0.712, "net_spin_moment_μB_per_atom": 1.11, "mean_sizes_of_spin_moments_in_atomic_spheres_μB": {"Co": 1.33, "Rh": 0.27, "Mn": 3.55, "Al": 0.07}, "density_g_per_cm3": 8.41, "volume_Å3_per_atom": 13.11, "volume_above_vegards_law_percent": 0.9, "mean_nearest_neighbour_distances_Å": {"Co–Mn": 2.52, "Co–Al": 2.55, "Rh–Mn": 2.59, "Rh–Al": 2.58}}, "structure": {"cell": {"a": 5.942}, "sites": [[{"Co": 0.25, "Rh": 0.75}, "8c", 0.25, 0.25, 0.25], ["Mn", "4a", 0, 0, 0], ["Al", "4b", 0.5, 0.5, 0.5]], "relaxed_in": "r²SCAN", "starting_structure": "one between the relaxed Co2MnAl and Rh2MnAl, both begun in the structure of Co2MnAl, which is a calculated one from the Materials Project"}, "ground_state": {"method": "r²SCAN", "program": "dft", "energy_above_hull_meV_per_atom": 63}, "notes_on_the_results": {"notes": ["Among measured and predicted phases the hull is of MnRh3Al2 (P-3m1), MnCo2 (Cmmm) and Mn2Co (I4/mmm), and lies 52 meV per atom below the end members in this structure, from which the mixing energy is taken.", "The cell's spins were started in the ferromagnetic order that was found for Co2MnAl. Another cell, which was started in Rh2MnAl's order, gave a mixing energy of 19.7 meV per atom, at x = 0.75. No other start was tried, so a lower state may exist, and a real alloy's spins may be disordered. The mixing energy is taken from each end member's own lowest state, which for Rh2MnAl is antiferromagnetic.", "The structure is the supercell's average, in Co2MnAl's symmetry, and the atoms lie up to 0.14 Å from its sites. A learned potential took the relaxation's first steps, and DFT finished it.", "The formation energy is relative to ferromagnetic fcc Co (lower in r²SCAN than its usual form), fcc Rh, antiferromagnetic δ-Mn (lower in r²SCAN than its usual form) and fcc Al."]}, "run_times": {"this_property": ["r²SCAN single point, 8 runs: from 4 s (4 atoms, 6×6×6 k-mesh, spin-polarised) to 14 s (8 atoms, 864 k-points, spin-polarised) on 4 vCPUs (AMD EPYC), summing to 64 s.", "r²SCAN single point, 2 runs (16 atoms, spin-polarised): 10 s (256 k-points, light settings) and 14 s (490 k-points) on 16 vCPUs (AMD EPYC).", "r²SCAN relaxation (4 atoms, 1,024 k-points, spin-polarised, 5 steps): 9 s on 4 vCPUs (AMD EPYC).", "r²SCAN relaxation, 5 runs (spin-polarised): from 7 s (8 atoms, 500 k-points, 6 steps) to 14 s (16 atoms, 210 k-points, 6 steps) on 16 vCPUs (AMD EPYC), summing to 50 s.", "r²SCAN single point, 3 runs (spin-polarised, light settings): from 12 s (4 atoms, 1,024 k-points) to 1.7 min (8 atoms, 512 k-points) on 4 vCPUs (AMD EPYC), summing to 2.3 min.", "r²SCAN single point with band energies, 2 runs (4 atoms, 17×17×17 k-mesh, spin-polarised): 11 s (bands at 5 k-points) and 14 s (bands at 145 k-points) on 4 vCPUs (AMD EPYC).", "The learned potential PET-OMat, first guess at the structure, which DFT may not use (4 atoms): 8 s on 4 vCPUs (Intel Xeon).", "r²SCAN single point, 7 runs (spin-polarised): from 4 s (4 atoms, 9×9×9 k-mesh, light settings) to 11 s (8 atoms, 512 k-points, light settings) on 4 vCPUs (AMD EPYC), summing to 46 s.", "r²SCAN single point, 6 runs (spin-polarised): from 11 s (16 atoms, 256 k-points, light settings) to 7.3 min (64 atoms, 120 k-points) on 16 vCPUs (AMD EPYC), summing to 16 min.", "r²SCAN relaxation (4 atoms, 9×9×9 k-mesh, spin-polarised, 5 steps): 7 s on 4 vCPUs (AMD EPYC).", "r²SCAN relaxation, 4 runs (spin-polarised): from 7 s (8 atoms, 392 k-points, 5 steps) to 7.9 min (64 atoms, 4×4×4 k-mesh, 4 steps) on 16 vCPUs (AMD EPYC), summing to 16 min.", "r²SCAN single point with band energies (8 atoms, 2,048 k-points, bands at 213 k-points, spin-polarised): 20 s on 16 vCPUs (AMD EPYC).", "The learned potential PET-OMat, relaxations of the shaken end members, with the choice of their supercell, 2 runs (64 atoms): 19 s each on 4 vCPUs (Intel Xeon).", "icet and the learned potential PET-OMat, search for a special quasirandom structure, and its relaxation to start DFT from, 2 runs (64 atoms): 21 to 22 s each on 4 vCPUs (Intel Xeon).", "Together these used 9.3 vCPU-hours.", "Its runs, timed or not, include those on its pure end members."]}}